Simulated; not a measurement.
{"capacitor": "A film of wurtzite ZnO (0001), 8 cation planes thick, at the polar bulk's lattice, between WSi₂(110) electrodes", "model": "It's a periodic stack at 0 K, which starts as one domain with abrupt, coherent interfaces, though the search may move their outermost anions. One slab of the electrode joins the film's top to the next image's bottom, which shorts the capacitor. The cell's area is 63.1 Å², each plane has 7 of the film's cations, and the electrodes are strained onto it. Unless a change is named, the film starts stoichiometric, in whole bilayers. Polarisation is counted from the flat, layered form's, so it points to the metal-polar face.", "method": "Plane-wave PAW DFT in VASP 6.6.1 at 520 eV, with 2 irreducible k-points, Gaussian smearing of 0.15 eV and no spin. For each face the learned potential PET-MAD proposed structures, from a basin-hopping search of the registry and the outermost atoms' places, at one orientation of the electrode. Where it found several low ones, they were ranked by three DFT steps each, in a film of 6 cation planes whose middle was held as in the bulk. The whole stack's atoms and its third cell vector were then relaxed in r²SCAN+rVV10, with PET-MAD proposing the steps. Every other method is a single point on that structure. A barrier is the distance from the Fermi level to the film's band edge, extrapolated to its outermost cations along the straight line of the electrostatic potential at its middle's atoms, whose slope is the field. In a polar (001) fluorite that line is fitted with a tail from each face, which falls to 31% a plane, so its field is the one that the middle would have without the faces' distortions. r²SCAN+rVV10's edges are those of a crystal that repeats the film's middle, on a Γ-centred mesh and without spin–orbit coupling. Each other method's edges are those, moved by its difference from r²SCAN+rVV10 in the bulk. r²SCAN+rVV10, PBEsol, LDA and RPBE, whose gaps are too small, are each self-consistent in the whole stack. The values with HSE06's edges keep r²SCAN+rVV10's potential and Fermi level in the stack. The polarisation is the Berry phase of the crystal that repeats the middle, and the displacement field adds the electrons' response to the film's field, by PBEsol's optical permittivity. A layer's offset is null where it lacks a fifth or more of the bulk's anions. A contact is a pair within 1.2 times the sum of its covalent radii, and isn't a bond where anions lie between two metals.", "known_errors": "These ideal interfaces miss our marks against measured ones, which are rough, oxidised and full of defects. Our 52 barriers with HSE06's edges are a mean of 0.6 eV (28%) off, counting three that we couldn't calculate as wholly wrong, and their changes between electrodes 0.47 eV (94%), with 71% of signs right. In GaN the Fermi level always came out too near the valence band, by up to 1.2 eV. In our own tests, HSE06 in the whole stack differed from its edges alone by a mean of 0.15 eV, and by up to 0.7 (25%). An electrode twice as thick moved two stacks' barriers by up to 0.07 eV (3%), and Quantum ESPRESSO matched VASP's PBEsol barriers to a mean of 0.01 eV (under 1%). The barriers' changes on switching also miss our mark. Eight are a mean of 0.7 eV (130%) from measured ones, which is worse than guessing no change. SrRuO₃'s screening length on BaTiO₃ is 2.1 and 3.4 times two measured ones. An electrode twice as thick moved two stacks' changes by 0.05 eV (14 and 10%). Faces of nearly the same energy can have very different barriers, and the search can miss a lower one. Between HfO₂, Hf₀.₅Zr₀.₅O₂ and ZrO₂ on one electrode, beyond the usual shift between those films, 30% of the barriers differed by over 0.25 eV (14% of their mean), and the worst by 2.5 eV, which can reverse the change on switching. So such a difference may come from the face that was found, and not from the film or electrode.", "numerical_checks": "The relaxation took 12 DFT points, and left a largest force of 0.044 eV/Å. A single point with spin ended with no moment over 0.05 µB. A finer k-mesh moves PBEsol's barriers by up to 0.079 eV (11.1% of its gap), and the voltage across the film from 0.923 to 0.913 V (by 1%).", "doubts": ["The electrode is strained by up to 5.8%.", "Some of these results are doubtful; see the notes after them."], "the_film's_bulk": {"lattice": "stress-free", "atoms_in_its_cell": 4, "that_cell's_r²SCAN+rVV10_edges_A": [3.227, 3.227, 5.199], "angles_deg": [90.0, 90.0, 120.0], "gaps_eV": {"r²SCAN+rVV10": 1.19, "PBEsol": 0.71, "LDA": 0.76, "RPBE": 0.91, "HSE06": 2.55}, "the_polar_phase's_r²SCAN+rVV10_polarisation_across_the_film_uC_per_cm2": 85.2, "its_PBEsol_optical_permittivity": 4.97}, "the_electrodes": {"crystal": "tetragonal WSi₂", "face": "WSi₂(110)", "r²SCAN+rVV10_bulk_a_b_c_A": [3.205, 3.205, 7.793], "principal_strains_to_fit_the_film_percent": [-5.1, -5.8], "atomic_planes": 5, "atoms_in_its_first_plane": {"W": 4, "Si": 8}}, "on_switching": {"about": "The downward state is the upward one inverted. Each polarity has its own lowest interfaces, so these include any change in their bonding or registry, which a real electrode may not follow. The effective screening length is ε₀ times the barrier's change over the displacement field's, and is negative where that bonding outweighs the imperfect screening.", "either_electrode": {"electron_barrier_with_the_polarisation_pointing_away_less_towards_it_eV": {"r²SCAN+rVV10": -1.17, "PBEsol": -0.92, "LDA": -0.91, "RPBE": -1.02, "the_methods_agree_in_sign": "yes", "PBEsol_on_a_finer_k-mesh": -0.91}, "r²SCAN+rVV10_effective_screening_length_A": -0.057}}, "polarised_upwards": {"outcome": "It stays polar, with 104% of the bulk's polarisation across its middle.", "between_the_outermost_cation_planes_A": 18.32, "upward_field_in_the_film_MV_per_cm": {"r²SCAN+rVV10": 6.4, "PBEsol": 5.0, "LDA": 5.0, "RPBE": 5.5}, "r²SCAN+rVV10_in_the_middle": {"upward_polarisation_of_its_structure_at_no_field_uC_per_cm2": 88.4, "upward_displacement_field_uC_per_cm2": 91.2, "strain_across_the_film_percent": 0.3}, "r²SCAN+rVV10_cation_planes_from_the_bottom": {"height_A": [0.0, 2.61, 5.22, 7.82, 10.43, 13.04, 15.64, 18.32], "cations'_offset_above_their_layer's_anions_A": [0.66, 0.66, 0.65, 0.65, 0.65, 0.65, 0.65, 0.72], "that_offset_in_the_bulk_A": [0.63, 0.63, 0.63, 0.63, 0.63, 0.63, 0.63, 0.63], "states_at_the_Fermi_level_per_eV_and_cation": [0.02, 0.0067, 0.0034, 0.0017, 0.00093, 0.0015, 0.014, 0.089], "cations'_mean_Bader_charge_e": [1.24, 1.26, 1.26, 1.27, 1.27, 1.27, 1.26, 1.0]}, "r²SCAN+rVV10_interfaces": {"bottom": {"outermost_cations_to_the_electrode's_first_plane_A": 2.9, "that_plane's_buckling_A": 0.92, "outermost_non-metals'_heights_beyond_those_cations_A": {"O": [0.53, 0.6, 0.61, 0.62, 0.7, 0.76, 0.8]}, "contacts_from_the_film_to_the_electrode": [{"pair": "O–Si", "per_nm2": 4.8, "shortest_and_mean_A": [1.75, 1.76]}, {"pair": "O–W", "per_nm2": 4.8, "shortest_and_mean_A": [2.32, 2.36]}, {"pair": "Zn–W", "per_nm2": 6.3, "shortest_and_mean_A": [3.15, 3.3]}], "Bader_charge_of_the_electrode's_nearer_half_e_per_nm2": 4.47, "outermost_non-metals'_mean_Bader_charges_e": {"O": -1.32}, "search": "PET-MAD relaxed 192 structures, and DFT tried 4. In J/m² over the chosen one they had 0.00, 0.02, 0.11, 0.13 in r²SCAN+rVV10, roughly, and 0.00, 0.02, 0.06, 0.07 on PET-MAD."}, "top": {"outermost_cations_to_the_electrode's_first_plane_A": 2.51, "that_plane's_buckling_A": 0.35, "outermost_non-metals'_heights_beyond_those_cations_A": {"O": [-0.79, -0.78, -0.72, -0.7, -0.69, -0.67, -0.66]}, "contacts_from_the_film_to_the_electrode": [{"pair": "Zn–Si", "per_nm2": 9.5, "shortest_and_mean_A": [2.64, 2.66]}, {"pair": "Zn–W", "per_nm2": 11.1, "shortest_and_mean_A": [2.7, 2.95]}], "Bader_charge_of_the_electrode's_nearer_half_e_per_nm2": -0.74, "outermost_non-metals'_mean_Bader_charges_e": {"O": -1.25}, "search": "PET-MAD relaxed 192 structures, and DFT tried 4. In J/m² over the chosen one they had 0.00, 0.03, 0.12, 0.15 in r²SCAN+rVV10, roughly, and 0.00, 0.03, 0.05, 0.18 on PET-MAD."}}, "r²SCAN+rVV10_structure": {"formula": "O56Zn56W20Si40", "cell_A": [[-1.614, 8.385, 0.0], [-8.068, 2.795, 0.0], [3.329, 0.618, 33.126]], "only_these_atoms_are_printed": "those from 0.7 Å inside the outermost cations' planes to 3.7 Å outside"}}, "notes_on_the_results": {"doubts": ["In this stack, in r²SCAN+rVV10 a band edge at a face is past the Fermi level, so carriers have spilled into the film. "]}, "run_times": ["r²SCAN+rVV10 relaxation of the film's bulk crystal in VASP (4 atoms): 208 s on 32 vCPUs (AMD EPYC).", "r²SCAN+rVV10, PBEsol, LDA, RPBE, TASK band edges of the film's bulk crystal in VASP (4 atoms): 60 s on 32 vCPUs (AMD EPYC).", "HSE06 band edges of the film's bulk crystal in VASP (4 atoms): 144 s on 32 vCPUs (AMD EPYC).", "r²SCAN+rVV10 Berry phases and PBEsol optical permittivity of the film's bulk crystal in VASP (4 atoms): 251 s on 32 vCPUs (AMD EPYC).", "r²SCAN+rVV10 relaxation of an electrode's bulk crystal in VASP (6 atoms): 1,018 s on 16 vCPUs (AMD EPYC).", "search for an interface's structure with the learned potential PET-MAD, 2 runs (116 atoms): 415 to 771 s each on 32 vCPUs (AMD EPYC, Intel Xeon).", "first relaxation of a capacitor with the learned potential PET-MAD, 8 runs (144 to 172 atoms): 25 to 34 s each on 8 vCPUs (AMD EPYC).", "r²SCAN+rVV10 relaxation of a capacitor in VASP, with steps from PET-MAD, 9 runs (144 to 172 atoms): 1,759 to 7,696 s each on 32 vCPUs (AMD EPYC, Intel Xeon).", "r²SCAN+rVV10 single point of a capacitor in VASP, with Bader charges by critic2 (172 atoms): 3,914 s on 32 vCPUs (Intel Xeon).", "PBEsol, LDA, RPBE single points of a capacitor in VASP (172 atoms): 1,247 s on 32 vCPUs (AMD EPYC).", "PBEsol single point of a capacitor in VASP (172 atoms): 2,442 s on 32 vCPUs (AMD EPYC).", "r²SCAN+rVV10 single point of a capacitor with spin in VASP (172 atoms): 2,831 s on 32 vCPUs (AMD EPYC).", "r²SCAN+rVV10 band edges and Berry phase of a crystal that repeats the film's middle in VASP (4 atoms): 34 s on 32 vCPUs (AMD EPYC)."]}